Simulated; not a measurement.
{"fragment": "CH2OH", "formula": "CH3O", "face": "NiSi(111)", "about": "Part of a network of reactions for the thermal atomic layer deposition of NiSi on itself. The slab was cut from the crystal at rev-vdW-DF2's lattice (a = 5.156, b = 3.364, c = 5.600 Å), and is 8.2 Å thick, with its lowest 57% of atoms held and Ni and Si outermost. In rev-vdW-DF2 it had the lowest surface energy, by only 1 to 3%, of 39 endings of 9 low-index faces that aren't polar, each in its smallest cell, at chemical potentials midway between those of the film's equilibria with its two neighbouring solids. In rev-vdW-DF2's tests of this slab with Cl, CO and an adatom, a finer k-mesh than the energies' moved an energy of adsorption by up to 0.01 eV (0.8%), a wider cell (where the site was the same) by 0.009 eV (0.7%), and more held layers by 0.03 eV (2.3%), where the percentages are of those energies' mean size.", "method": "Plane-wave PAW DFT. rev-vdW-DF2 made the structures and vibrations, from starts that learned potentials proposed, and r²SCAN+rVV10, optB88-vdW and RPBE are single points on those structures. optB88-vdW is close kin to rev-vdW-DF2, so their agreement shows little, and RPBE has no dispersion, so it binds large fragments too weakly. A star marks what is adsorbed. Each fragment is alone in its cell on a clean face, where a film that grows is crowded and rough. Energies are electronic, with no zero-point energy unless they say so. The slab is Ni42Si48, with its lowest 51 atoms held, in a cell of 1.16 nm² by 25 Å, with a dipole correction. Its k-mesh is 2×2 shifted for structures and 3×3 shifted for energies, which are extrapolated from a Gaussian smearing of 0.2 eV. Each energy had a search for lower electronic states. rev-vdW-DF2's also tested for a magnet, and the other methods have spin only where it found one. Free molecules and solids were relaxed in rev-vdW-DF2 too, in cells and meshes of their own, and each method has one cutoff for them and the slab. Atoms count as bonded within 1.22 times the sum of their covalent radii plus 0.1 Å, and hollows of different stacking aren't told apart. Wavenumbers are with the slab held still, so by the reduced mass the stretch of a bond to one of its atoms is too low, by up to about half where that atom is much the lighter.", "search": "The learned potential PET-MAD relaxed 40 starts, which were made by docking it at random sites. It then tried 16 changes to the lowest. Another learned potential relaxed 96 more starts. DFT relaxed 5 of the proposed structures.", "known_errors": ["Against 9 binding energies of H, O and small molecules on Ru, Rh and Ir, derived from measurements, the mean absolute error was 0.33 eV (29% of the mean size) in rev-vdW-DF2, 0.49 (43%) in r²SCAN+rVV10, 0.33 (29%) in optB88-vdW and 0.29 (25%) in RPBE. In rev-vdW-DF2, all of them were too strong. RPBE's error is mostly that of NH₃ and two alkanes, which it binds too weakly or not at all. In rev-vdW-DF2, 7 differences between them of over 0.2 eV (0.61 on average) were 25% off, and 100% had the right sign. So rev-vdW-DF2 missed our pass mark (0.2 eV and 25%, with differences under 50% off and 85% right in sign). Trends between faces are barely tested. No measured case had a halogen, a precursor or a large ligand, or was on Mo or a compound.", "A random 75 early fragments were searched again, about three times as hard and from another seed. In rev-vdW-DF2 that found a state over 0.1 eV lower (3% of a mean formation energy) in 6 of them, by at most 0.8 eV. The larger ones among them had had about 50 to 65 starts on PET-MAD, where later ones have 112."], "formation_energy_eV": {"reaction": "CH4(g) + H2O(g) → CH2OH* + 1.5 H2(g)", "rev-vdW-DF2": 0.53, "r²SCAN+rVV10": 0.5, "optB88-vdW": 0.5, "RPBE": 1.23, "range": "0.73 eV, 106% of their mean size (0.03 eV without RPBE)", "signs": "agree"}, "in_rev-vdW-DF2": {"bonded": "C to 1 Si; O to 1 Si", "bonds_to_the_slab_Å": {"C1–Si(s)": [1.94], "O4–Si(s)": [2.12]}, "own_bonds_Å": {"C1–H2": 1.1, "C1–H3": 1.1, "C1–O4": 1.48, "O4–H5": 0.99}, "bader_charge_e": -0.69, "bader_charges_e": {"C1": -0.22, "H2": 0.04, "H3": 0.05, "O4": -1.12, "H5": 0.55}, "work_function_eV": {"clean": 4.92, "with_it": 4.49}, "largest_move_of_a_slab_atom_Å": 0.14, "poses_and_their_eV_above_it_on_the_structures_mesh": [["C to 1 Si; O to 1 Si", 0.0], ["C to 1 Si", 0.06], ["C to 1 Si", 0.09]], "structure_Å": "C1 0.00 0.00 1.74; H2 0.20 0.92 2.31; H3 0.31 -0.86 2.35; O4 -1.47 -0.12 1.60; H5 -1.85 0.78 1.48; Si(s) 0.84 0.01 0.00; Si(s) -2.30 -0.91 -0.18"}, "run_times": ["a search for a fragment's poses with the learned potential PET-MAD (95 atoms): 246 s on 16 vCPUs (AMD EPYC).", "relaxations with a learned potential, and not DFT (95 atoms): 17 s on one shared H100.", "rev-vdW-DF2 relaxation of a slab, 6 runs (90 to 95 atoms): 40 to 263 s each on 16 vCPUs (AMD EPYC).", "rev-vdW-DF2 single point on a slab, with a search for lower electronic states, 4 runs (90 to 95 atoms): 27 to 335 s each on 16 vCPUs (AMD EPYC).", "r²SCAN+rVV10 single point on a slab, with a search for lower electronic states, 2 runs (90 to 95 atoms): 126 to 175 s each on 16 vCPUs (AMD EPYC).", "optB88-vdW single point on a slab, with a search for lower electronic states, 2 runs (90 to 95 atoms): 44 to 79 s each on 16 vCPUs (AMD EPYC).", "RPBE single point on a slab, with a search for lower electronic states, 2 runs (90 to 95 atoms): 29 to 63 s each on 16 vCPUs (AMD EPYC).", "rev-vdW-DF2 force constants of an adsorbate by finite differences in the DFT code (95 atoms): 666 s on 16 vCPUs (AMD EPYC)."]}